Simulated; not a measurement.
{"formula": "Sc4FeRh5", "space_group": "P4/mmm", "property": "magnetic ground state among collinear orders", "method": {"name": "r²SCAN", "program": "dft", "known_error": "On metals of V to Ni other than oxides and halides in our tests, it told rightly whether a magnet has a net moment or is an antiferromagnet in 82 of 96, made strong magnets' net moments 14% too large on average, and gave moments to 13 of 22 that have no magnetic order. Its competing phases and elements may have used any of our builds. Put on one zero, their energies agreed within 0.13 meV per atom in nine of ten, but about one magnetic run in fifty ended in another state."}, "notes": ["The moments are spins alone, and a site's is that within a sphere whose radius is about 0.4 of its atom's shortest bond.", "A label such as Rh2 counts that element's sites, in the structure's order.", "r²SCAN puts the magnetic metals Cr, Fe and Co too low in energy beside many of their compounds, so one that has been made can seem unstable, most of all where that element is among its competing phases.", "Plain r²SCAN's moments in the antiferromagnetic metals that we tested were about right where the measured ones are large, but 1 to 2 μB too high where those are about 2 μB or less. Plain r²SCAN also gives moments, small or large, to many metals that have no magnetic order."], "caution": "Some of these results are doubtful; see the notes after them.", "structure": {"cell": {"a": 3.177, "c": 15.749}, "sites": [["Sc", "2g", 0, 0, 0.1916], ["Sc", "2g", 0, 0, 0.3971], ["Fe", "1a", 0, 0, 0], ["Rh", "1d", 0.5, 0.5, 0.5], ["Rh", "2h", 0.5, 0.5, 0.0894], ["Rh", "2h", 0.5, 0.5, 0.2949]], "relaxed_in": "r²SCAN", "starting_structure": "a calculated one from the Alexandria database"}, "values": {"magnetic_order": "antiferromagnetic", "kind_of_order_is_decided_in_this_method": true, "net_moment_μB_per_formula_unit": 0.0, "site_moments_μB": {"Fe": [3.52, -3.52], "Rh2": [0.59, -0.59]}, "list_of_orders": [{"order": "the ground state's order (spins opposed in none of the Fe–Fe pairs at 3.18 Å, none at 4.49 Å and all at 15.75 Å)", "energy_meV_per_magnetic_atom": -9.1}, {"order": "spins opposed in none of the Fe–Fe pairs at 3.18 Å, none at 4.49 Å and half at 15.75 Å", "energy_meV_per_magnetic_atom": -4.7}, {"order": "parallel spins", "energy_meV_per_magnetic_atom": 0}, {"order": "spins opposed in half of the Fe–Fe pairs at 3.18 Å, all at 4.49 Å and all at 15.75 Å", "energy_meV_per_magnetic_atom": 90}, {"order": "spins opposed in all of the Fe–Fe pairs at 3.18 Å, none at 4.49 Å and all at 15.75 Å", "energy_meV_per_magnetic_atom": 114}]}, "ground_state": {"method": "r²SCAN", "program": "dft", "energy_above_hull_meV_per_atom": 28}, "notes_on_the_results": {"notes": ["By their coarse meshes of k-points, the list's energies can be several meV off.", "Spins are parallel out to 14.21 Å, and opposed in all of the Fe–Fe pairs at 15.75 Å and in none at 15.88 Å. The spins form alternating (001) layers, 15.7 Å apart.", "This is the lowest state found from ten collinear starts. The list's distances and energies, per Fe, are from rougher runs with fewer k-points, on the structure relaxed from parallel spins. With the full k-points, and relaxed only where that promised a gain, this state lies 7.8 meV per Fe below parallel spins. Relaxing this order promised next to no gain, so its structure is the one to which the parallel start relaxed. The list leaves out further states, from +94 up."]}}